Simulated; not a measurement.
{"formula": "BaSr3Ti4O12", "space_group": "I4mm", "property": "second-order optical susceptibility", "method": {"name": "r²SCAN perturbation theory to third order, for the electrons at low frequency with the ions held", "program": "The DFT code, with our own scripts for the figures over directions", "known_error": "In our tests on 17 crystals with gaps over 1.5 eV in r²SCAN, a main entry was typically 15% from the one measured with infrared light and at worst 3 times it, in NaNO₂, and small entries were far rougher."}, "notes": ["The response has local fields but no excitons, and keeps r²SCAN's own gap, which is about 2.3 eV on its k-mesh, though a mesh can miss the band edges.", "d is half of χ⁽²⁾, in Voigt's notation with x, y and z along a, b and c. Symmetry, and Kleinman's at low frequency, gives the entries that aren't listed, and all change sign in the inverted crystal.", "A powder's d is Kurtz and Perry's root mean square over orientations, which ignores phase matching. The largest d is a size, without its sign.", "The remaining notes are on the crystal's structure and ground state.", "The gap in r²SCAN is typically 20 to 30% too narrow, by our tests."], "caution": "Some of these results are doubtful; see the notes after them.", "structure": {"cell": {"a": 7.844, "c": 7.927}, "sites": [["Ba", "2a", 0, 0, 0.0004], ["Sr", "2a", 0, 0, 0.4955], ["Sr", "4b", 0, 0.5, 0.4962], ["Ti", "8c", 0.2497, 0.2497, 0.744], ["O", "8c", 0.2472, 0.2472, 0.5089], ["O", "8d", 0.2512, 0, 0.2589], ["O", "8d", 0.2527, 0, 0.7565]], "relaxed_in": "r²SCAN", "starting_structure": "an ordered model of a disordered alloy, made by putting other elements into a structure from the Materials Project or the Crystallography Open Database and relaxing it with the learned potential PET-OMat"}, "values": {"powder_d_pm_per_V": 9.71, "largest_d_with_pump_and_harmonic_polarised_alike_pm_per_V": 13.3, "light_polarised_for_that_d": "along c", "d_pm_per_V": {"d33": 13.3, "d31": 6.52}, "refractive_indices_for_light_polarised": {"across c": 2.373, "along c": 2.301}, "miller_ratio_pm_per_V": 0.105}, "ground_state": {"method": "r²SCAN", "program": "dft", "energy_above_hull_meV_per_atom": 5, "magnetic_order": "none"}, "notes_on_the_results": {"notes": ["Miller's ratio is the powder's d over the cube of the mean linear susceptibility. The run bounds its own numerical error at 0.02 pm/V in an entry of d.", "A vibration at Γ is imaginary, at 67i cm⁻¹, so in r²SCAN the crystal would distort, unless zero-point motion or heat holds it. The values are for the structure as it stands."]}, "run_times": {"this_property": ["r²SCAN DFPT Raman tensors and χ⁽²⁾ with their ground state (20 atoms, 4×4×4 k-mesh, 4×4×4 k-mesh for the density and further k-points of its own for the field's response): 7 s on one H100 GPU."]}}